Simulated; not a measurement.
{"material": "amorphous SiO₂/largely crystalline HfO₂ with an oxide layer of 75% Sr and 25% Mg", "family": "dipole layers between amorphous silica and largely crystalline hafnia", "design": {"dopant": "Mg", "codopant": "Sr", "share": 75}, "added_cations_1e14_per_cm2": {"Mg": 1.81, "Sr": 5.44}, "method": "Learned potentials made this structure. NEP89 quenched the two films, and PET-MAD relaxed them, and then, with every mass set to 25 u, melted the middle of the stack at 5000 K, held it at 3200 K for 4.5 ps, cooled it to 1400 K in 9 ps and then to 100 K, and relaxed it. r²SCAN at 500 eV (PAW, Γ point, dipole correction) then relaxed it for up to 12 steps, towards 0.12 eV/Å. Atoms tagged 0 stayed where the potentials put them, and those tagged 2 moved as one body. The undoped stacks' and crystalline oxides' values were calculated beforehand in the DFT code, with the same PAW files. A threshold shift is the vacuum step of a blank, which is the same stack with a layer of HfO₂, less this stack's.", "check_against_measurements": "This method missed its check: for six elements, differences between mean shifts were 0.32 V off, where 0.25 was allowed and predicting no change gives 0.44. That supports a large change's direction, and not its size. The other quantities are unchecked. Measured with Sr alone, in other stacks: the most negative of five caps of unknown dose (Kirsch et al., Applied Physics Letters, 2008), whose shifts were 0.25 to 0.6 V in size (Sivasubramani et al., VLSI Symposium 2007).", "limits": "There is no silicon channel, gate metal or fixed charge, and the layer was put at the interface by hand. The potentials have no explicit long-range electrostatics. PET-MAD's energies favour large dipoles more than r²SCAN's do, so it probably exaggerates differences between layers. The slab's free faces can set its gap. The melt's height is fixed by an assumed volume for each oxide, which the added thickness mostly repeats.", "note": "This is one small glass. Its step scatters from glass to glass by 0.6 to 1.2 V, depending on the layer, so only the mean of many is a prediction. A state's shares are as the DFT code divides it among the atoms, and another division would give other shares.", "zero_of_the_shifts": "The blank only adds HfO₂ to HfO₂, which should shift nothing, yet its vacuum step lies 0.26 ± 0.05 V from that of the stack with no layer, for an unknown cause. So the zero of these shifts is unsure by about that much, and those from the blank were mostly more negative than the measured ones.", "threshold_shift_of_all_cells_V": {"mean": -1.016, "standard_error": 0.078, "cells": 127, "mean_from_the_stack_with_no_layer": -0.744}, "r2SCAN": {"vacuum_step_hafnia_less_silica_eV": 0.091, "slab_gap_eV": 3.604, "highest_filled_state_shares": {"Si": 0.03, "O": 0.96, "Hf": 0.0, "Sr": 0.01, "Mg": 0.0}, "lowest_empty_state_shares": {"Si": 0.24, "O": 0.7, "Hf": 0.01, "Sr": 0.04, "Mg": 0.0}, "threshold_shift_V": -1.053, "largest_force_left_eV_per_angstrom": 1.151, "dopants": {"Mg": {"effective_coordination_number": 4.21, "oxygen_bond_angstrom": 2.059, "share_of_its_oxygens_on_Si": 0.33, "share_of_its_oxygens_on_Hf": 0.78}, "Sr": {"effective_coordination_number": 4.39, "oxygen_bond_angstrom": 2.49, "share_of_its_oxygens_on_Si": 0.55, "share_of_its_oxygens_on_Hf": 0.5}}, "Si_O_Si_bridges": 43, "oxygens_on_one_Si": 10, "O_O_bonds": 0}, "structure_from_the_learned_potentials": {"cell_angstrom": [10.5, 10.5, 29.0], "elements": "Si O Si O O Si Si O Si O O O O Si O Si O O O O Si O Si O O Si Si Si O O O O Si O O Si O O O Si O O O Si O Si O O O O O O O Si Si O O O O O O O Si Si Si O Si O O Si O O Hf Hf Hf Hf Hf O O O Hf Hf O Hf Hf O O O O O O Hf O O O O O O Hf Hf O Hf O O O O O O Hf O O O Hf O Hf O Hf Hf O O O O O Hf O Hf O O O O O Hf Hf O Hf Hf O O O O O O O O Sr Sr O Sr O O Mg Sr O Sr O Sr O O Mg O", "tags": "1111001010010000000001011110000101010010101000101011001100011111111100112221222221112211211212121111121211121212221211212212121212211221211121221111111111111111", "positions_angstrom": [[7.878, 5.138, 8.944], [5.075, 1.912, 12.443], [1.404, 1.795, 11.207], [2.601, 0.882, 11.987], [0.617, 8.298, 5.831], [5.634, 7.336, 8.511], [3.239, 6.484, 12.584], [6.863, 6.361, 8.961], [9.821, 8.626, 13.334], [8.092, 10.269, 7.907], [0.619, 5.64, 5.966], [4.838, 7.894, 9.793], [3.835, 1.949, 5.34], [0.667, 4.243, 6.796], [4.625, 6.351, 7.685], [8.202, 0.136, 6.312], [4.425, 3.103, 7.582], [7.179, 9.641, 5.5], [0.771, 4.534, 8.395], [8.822, 2.155, 8.541], [4.677, 1.736, 8.42], [4.04, 5.666, 11.533], [8.435, 2.931, 7.174], [2.506, 9.157, 9.825], [7.223, 5.567, 12.647], [2.569, 6.075, 15.461], [4.155, 1.179, 11.426], [1.352, 7.004, 6.426], [7.817, 1.752, 6.19], [5.42, 7.312, 5.339], [9.778, 3.491, 6.474], [10.425, 9.636, 10.353], [3.579, 0.453, 5.983], [8.176, 3.053, 12.834], [2.006, 3.444, 6.364], [3.848, 8.81, 10.68], [9.753, 10.49, 5.832], [1.272, 7.04, 8.06], [3.383, 8.146, 12.13], [5.799, 8.831, 5.905], [4.672, 10.162, 11.031], [2.869, 7.014, 5.878], [1.725, 3.309, 11.282], [7.788, 0.97, 8.955], [6.238, 1.427, 8.744], [0.658, 9.84, 6.328], [8.062, 4.392, 10.353], [2.009, 0.063, 5.774], [9.227, 5.991, 8.513], [0.725, 9.852, 7.937], [8.142, 0.556, 10.484], [8.977, 9.89, 12.605], [3.978, 0.544, 7.561], [3.627, 3.347, 6.186], [0.241, 6.188, 11.926], [1.45, 1.134, 9.681], [5.976, 8.555, 7.498], [4.214, 4.76, 5.587], [7.401, 4.099, 7.697], [9.799, 4.948, 12.334], [9.965, 7.571, 12.102], [4.051, 1.97, 9.915], [8.168, 4.466, 12.054], [0.283, 6.018, 8.87], [9.521, 0.118, 11.266], [3.299, 4.922, 16.382], [1.209, 10.052, 9.443], [0.722, 6.131, 10.371], [4.566, 9.791, 5.422], [4.319, 6.324, 6.082], [10.439, 1.347, 11.781], [1.649, 6.206, 12.664], [6.811, 4.507, 22.129], [9.398, 2.754, 23.228], [4.148, 9.756, 23.22], [2.44, 4.692, 18.294], [9.4, 9.753, 23.225], [8.251, 1.007, 23.653], [5.402, 6.255, 21.645], [2.68, 6.256, 21.84], [1.564, 4.507, 22.132], [5.36, 6.026, 19.514], [1.309, 8.058, 19.971], [0.035, 2.721, 19.348], [9.397, 6.252, 23.227], [5.442, 4.51, 23.604], [6.48, 8.349, 16.393], [1.332, 4.533, 20.022], [0.191, 8.009, 23.594], [6.845, 0.907, 15.811], [6.464, 6.046, 17.906], [1.564, 8.007, 22.124], [1.581, 2.863, 18.009], [8.25, 4.507, 23.656], [1.268, 9.716, 17.901], [0.191, 4.502, 23.602], [1.117, 6.316, 18.022], [9.261, 1.059, 19.341], [2.474, 8.059, 18.194], [7.957, 4.555, 17.758], [6.608, 1.036, 20.111], [6.813, 8.002, 22.126], [1.239, 0.999, 19.952], [2.677, 2.759, 21.844], [7.772, 4.618, 15.822], [4.242, 4.141, 18.974], [6.275, 7.982, 19.792], [0.153, 2.749, 21.646], [5.234, 10.094, 16.26], [7.932, 6.253, 21.834], [9.201, 8.126, 19.681], [5.398, 2.765, 21.644], [6.814, 1.007, 22.126], [2.677, 9.757, 21.832], [10.392, 9.827, 19.42], [5.44, 1.008, 23.593], [8.037, 1.056, 17.599], [5.473, 2.668, 19.584], [8.251, 8.0, 23.653], [1.041, 5.654, 15.199], [7.927, 2.758, 21.839], [3.001, 8.01, 23.651], [9.367, 4.504, 19.345], [4.148, 2.758, 23.23], [4.391, 9.768, 14.551], [1.562, 1.006, 22.126], [9.252, 2.737, 17.388], [3.001, 1.005, 23.652], [2.576, 7.551, 16.218], [0.15, 9.758, 21.64], [5.442, 8.007, 23.597], [5.251, 10.021, 19.599], [7.562, 8.103, 18.037], [3.0, 4.51, 23.661], [4.149, 6.257, 23.23], [10.256, 6.367, 19.506], [5.4, 9.752, 21.637], [9.0, 9.658, 17.559], [6.59, 4.453, 20.052], [3.536, 6.539, 18.992], [0.157, 6.252, 21.647], [4.067, 1.178, 16.774], [0.191, 1.002, 23.6], [7.924, 9.754, 21.844], [7.049, 1.007, 13.29], [3.125, 4.437, 9.879], [0.777, 9.092, 13.889], [6.806, 6.671, 14.642], [3.634, 6.334, 14.172], [8.939, 6.532, 17.724], [2.709, 9.494, 13.65], [0.011, 7.873, 16.145], [4.09, 1.162, 19.539], [5.145, 3.098, 15.959], [4.079, 9.257, 18.115], [9.819, 3.955, 14.723], [6.563, 10.146, 18.137], [8.872, 8.023, 14.462], [2.59, 1.014, 18.203], [6.664, 2.786, 17.932]]}, "structure_after_r2SCAN": {"cell_angstrom": [10.5, 10.5, 29.0], "elements": "Si O Si O O Si Si O Si O O O O Si O Si O O O O Si O Si O O Si Si Si O O O O Si O O Si O O O Si O O O Si O Si O O O O O O O Si Si O O O O O O O Si Si Si O Si O O Si O O Hf Hf Hf Hf Hf O O O Hf Hf O Hf Hf O O O O O O Hf O O O O O O Hf Hf O Hf O O O O O O Hf O O O Hf O Hf O Hf Hf O O O O O Hf O Hf O O O O O Hf Hf O Hf Hf O O O O O O O O Sr Sr O Sr O O Mg Sr O Sr O Sr O O Mg O", "tags": "1111001010010000000001011110000101010010101000101011001100011111111100112221222221112211211212121111121211121212221211212212121212211221211121221111111111111111", "positions_angstrom": [[7.872, 5.129, 8.975], [5.075, 1.974, 12.406], [1.389, 1.962, 11.054], [2.56, 1.101, 11.858], [0.617, 8.298, 5.831], [5.634, 7.336, 8.511], [3.185, 6.63, 12.69], [6.863, 6.361, 8.961], [9.829, 8.682, 13.333], [8.092, 10.269, 7.907], [0.619, 5.64, 5.966], [4.808, 7.872, 9.801], [3.835, 1.949, 5.34], [0.667, 4.243, 6.796], [4.625, 6.351, 7.685], [8.202, 0.136, 6.312], [4.425, 3.103, 7.582], [7.179, 9.641, 5.5], [0.771, 4.534, 8.395], [8.822, 2.155, 8.541], [4.677, 1.736, 8.42], [4.272, 5.679, 12.076], [8.435, 2.931, 7.174], [2.545, 9.255, 9.719], [7.407, 5.823, 12.818], [2.188, 6.719, 15.556], [4.131, 1.216, 11.422], [1.352, 7.004, 6.426], [7.817, 1.752, 6.19], [5.42, 7.312, 5.339], [9.778, 3.491, 6.474], [10.482, 9.711, 10.373], [3.579, 0.453, 5.983], [8.052, 3.255, 12.971], [2.006, 3.444, 6.364], [3.811, 8.864, 10.647], [9.753, 10.49, 5.832], [1.272, 7.04, 8.06], [3.249, 8.161, 12.01], [5.799, 8.831, 5.905], [4.648, 10.19, 11.044], [2.869, 7.014, 5.878], [1.707, 3.482, 11.052], [7.788, 0.97, 8.955], [6.238, 1.427, 8.744], [0.658, 9.84, 6.328], [7.894, 4.433, 10.426], [2.009, 0.063, 5.774], [9.24, 5.96, 8.616], [0.725, 9.852, 7.937], [8.139, 0.567, 10.48], [9.043, 9.972, 12.582], [3.978, 0.544, 7.561], [3.627, 3.347, 6.186], [0.294, 6.171, 11.919], [1.431, 1.229, 9.556], [5.976, 8.555, 7.498], [4.214, 4.76, 5.587], [7.401, 4.099, 7.697], [9.802, 4.955, 12.23], [10.092, 7.584, 12.172], [4.082, 2.01, 9.904], [8.14, 4.61, 12.11], [0.323, 6.004, 8.895], [9.561, 0.211, 11.244], [2.974, 5.632, 16.461], [1.225, 10.136, 9.418], [0.793, 6.234, 10.373], [4.566, 9.791, 5.422], [4.319, 6.324, 6.082], [10.41, 1.526, 11.634], [1.707, 5.978, 12.649], [6.473, 5.23, 22.147], [9.061, 3.477, 23.246], [3.81, 10.479, 23.238], [2.166, 5.395, 18.36], [9.063, 10.476, 23.243], [7.914, 1.73, 23.671], [5.064, 6.978, 21.663], [2.343, 6.979, 21.858], [1.227, 5.23, 22.15], [5.028, 6.741, 19.578], [1.043, 8.814, 19.968], [-0.251, 3.418, 19.366], [9.06, 6.975, 23.245], [5.104, 5.232, 23.622], [6.517, 8.991, 16.36], [0.991, 5.275, 20.03], [-0.146, 8.732, 23.612], [6.68, 1.5, 15.805], [6.176, 6.847, 18.009], [1.227, 8.73, 22.142], [1.325, 3.562, 18.046], [7.913, 5.23, 23.674], [1.091, 10.485, 17.92], [-0.146, 5.225, 23.62], [0.851, 7.044, 18.029], [8.966, 1.77, 19.383], [2.199, 8.782, 18.206], [7.548, 5.23, 17.934], [6.278, 1.737, 20.123], [6.476, 8.725, 22.144], [0.919, 1.721, 19.996], [2.34, 3.482, 21.862], [7.215, 5.234, 15.968], [3.913, 4.884, 19.146], [5.981, 8.703, 19.88], [-0.184, 3.472, 21.664], [5.096, 10.643, 16.293], [7.594, 6.976, 21.852], [8.941, 8.82, 19.664], [5.061, 3.488, 21.662], [6.477, 1.73, 22.144], [2.34, 10.48, 21.85], [10.159, 10.553, 19.432], [5.103, 1.731, 23.611], [7.814, 1.716, 17.641], [5.138, 3.346, 19.592], [7.914, 8.722, 23.671], [0.689, 6.316, 15.228], [7.589, 3.481, 21.857], [2.664, 8.733, 23.669], [9.044, 5.175, 19.419], [3.811, 3.481, 23.248], [4.413, 9.947, 14.629], [1.224, 1.729, 22.144], [8.953, 3.455, 17.427], [2.663, 1.728, 23.669], [2.24, 8.282, 16.174], [-0.188, 10.481, 21.658], [5.104, 8.73, 23.615], [4.99, 10.698, 19.604], [7.312, 8.734, 18.137], [2.663, 5.233, 23.679], [3.812, 6.98, 23.248], [9.974, 7.026, 19.514], [5.063, 10.475, 21.655], [8.838, 10.394, 17.598], [6.316, 5.153, 20.008], [3.232, 7.262, 19.016], [-0.181, 6.975, 21.665], [3.873, 1.724, 16.596], [-0.146, 1.725, 23.618], [7.586, 10.477, 21.862], [7.072, 1.158, 13.318], [3.486, 4.542, 10.192], [0.711, 9.186, 13.985], [6.539, 7.235, 14.586], [3.263, 7.124, 14.294], [8.661, 7.134, 17.787], [2.701, 9.074, 14.306], [-0.363, 8.577, 16.245], [3.805, 1.829, 19.398], [5.168, 3.575, 15.721], [3.914, 9.837, 18.071], [9.322, 4.701, 14.902], [6.357, 10.774, 18.171], [8.76, 8.175, 14.41], [2.358, 1.72, 18.018], [6.331, 3.413, 17.95]]}, "run_times": ["melt and quench of 2 cells with the learned potential PET-MAD, 64 runs (160 atoms): 2,063 to 6,401 s each on 4 vCPUs (AMD EPYC, Intel Xeon).", "r²SCAN relaxation, 127 runs (160 atoms): 87 to 799 s each on 16 vCPUs (AMD EPYC, Intel Xeon).", "HSE06 single point, 4 runs (160 atoms): 402 to 529 s each on 16 vCPUs (AMD EPYC)."]}